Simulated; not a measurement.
{"property": "energy of a planar fault", "host": "ZnO", "host_structure": "wurtzite", "fault": "inversion domain boundary of the type IDB* on (1 0 -1 0)", "condition": "−2% of biaxial strain", "series": ["The inversion domain boundary of the type IDB* on (1 0 -1 0) in wurtzite ZnO, by biaxial strain"], "definition": "The energy is the excess over the perfect crystal, for each unit of the fault's area. The two elements change places across the boundary, and one side is shifted by c/2, so that as built no like atoms bond. The strain lies in the fault's plane, and the crystal is free along the normal.", "method": "r²SCAN, with plane waves and PAW, in a periodic cell of 88 atoms with no vacuum, and two boundaries in its 63 Å. Its structure was searched for in the unstrained neutral crystal. The learned potential PET-MAD relaxed 4 shaken starts, and 4 in cells doubled in the plane. r²SCAN relaxed the ideal structure, the potential's lowest and a shake of the best, with the atoms and the cell's third vector free. No atom was added or removed. The best was then shaken and relaxed again with the biaxial strain, so a quite different form that this favours would be missed. The plane waves faded out smoothly about a cutoff of 540 eV, with Gaussian smearing of 0.01 eV, and energies are taken to zero width. It was relaxed on 9×5×1 k-points, and its energy is on 15×9×1. The DFT code's search for lower electronic states ran on each final structure, and included magnetic ones. HSE06, PBEsol and LDA repeated it as single points on r²SCAN's structures, at 510, 510 and 510 eV. The structures were scaled by 0.999 for PBEsol and 0.986 for LDA, which brings the pure host to that functional's own volume. HSE06 took the coarser mesh, and its energies add r²SCAN's change from that to the finer one. TASK gave band edges alone. There is no spin–orbit coupling, and no vibration or temperature. Neighbours are listed out to 2.40 Å, or to 1.22 times the nearest one's distance if that is more.", "known_errors": "Boundaries of this sort haven't been checked against measurements. Cells half as long again moved 14 faults' energies by 1.2 mJ/m² (0.5%) on average, and at most by 9 (2.5%). A search with about three times the starts changed none of 19 boundaries drawn at random. The effect of strain or of carriers hasn't been checked against measurements.", "fault_energy_mJ_per_m2": {"r2SCAN": 199, "HSE06": 185, "PBEsol": 194, "LDA": 222}, "agreement": "The methods agree on the sign. They span 37, or 18% of their mean size.", "band_edges": {"about": "These are one-electron levels of the repeated cell, with no exciton. Each shift is from the perfect crystal's edge, aligned by the atoms' potentials midway between faults, and a narrowing over the gap means that the bands overlap. r²SCAN looked for the edges at the crystal's valleys and along lines of the plane's zone, and the other functionals took its best k-points, which are in the cell's first two reciprocal vectors. A share is a level's within 4 Å of a fault's middle, where 27% of the atoms lie. A level that the fault binds weakly or repels depends on the faults' spacing. A shift away from the gap comes from the repetition, and a lone fault has none. Against 12 measured falls of an exciton's energy at stacking faults, HSE06's narrowing had a median error of 23% (0.03 eV). It was within 15% for six of seven faults in 4H-SiC and 78% too large for the (4,1) fault, and 31 to 52% too small in GaN, ZnO and GaAs. Other boundaries' levels weren't checked. Cells half as long again moved five narrowings by 0.02 eV (14%) on average, and more than doubled 3C-SiC's, which is polar.", "HSE06": {"perfect_gap_eV": 2.552, "narrowing_eV": 0.01, "last_filled_level": {"shift_eV": 0.019, "share_near_a_fault": 0.48, "k_in_the_plane": [0.0, 0.0]}, "first_empty_level": {"shift_eV": 0.009, "share_near_a_fault": 0.26, "k_in_the_plane": [0.0, 0.0]}}, "r2SCAN": {"perfect_gap_eV": 1.257, "narrowing_eV": 0.014, "last_filled_level": {"shift_eV": 0.023, "share_near_a_fault": 0.52, "k_in_the_plane": [0.0, 0.0]}, "first_empty_level": {"shift_eV": 0.008, "share_near_a_fault": 0.26, "k_in_the_plane": [0.0, 0.0]}}, "TASK": {"perfect_gap_eV": 2.227, "narrowing_eV": 0.014, "last_filled_level": {"shift_eV": 0.025, "share_near_a_fault": 0.54, "k_in_the_plane": [0.0, 0.0]}, "first_empty_level": {"shift_eV": 0.011, "share_near_a_fault": 0.25, "k_in_the_plane": [0.0, 0.0]}}, "agreement_on_the_narrowing": "A method is within 0.01 of zero, so the sign is unsure. They span 0.004, or 32% of their mean size."}, "at_the_fault_r2SCAN": {"energy_for_each_cell_of_the_plane_meV": 201.5, "area_of_that_cell_ang2": 16.2, "on_the_coarser_mesh_mJ_per_m2": 199, "expansion_along_the_normal_ang": 0.064, "nearest_inequivalent_atoms": [{"element": "O", "height_ang": -4.84, "neighbours_ang": "3 Zn at 1.960, 1 Zn at 1.970", "bader_charge_e": -1.29}, {"element": "Zn", "height_ang": -4.82, "neighbours_ang": "3 O at 1.961, 1 O at 1.970", "bader_charge_e": 1.29}, {"element": "Zn", "height_ang": -3.85, "neighbours_ang": "3 O at 1.961, 1 O at 1.968", "bader_charge_e": 1.29}, {"element": "O", "height_ang": -3.83, "neighbours_ang": "3 Zn at 1.962, 1 Zn at 1.968", "bader_charge_e": -1.29}, {"element": "O", "height_ang": -1.98, "neighbours_ang": "2 Zn at 1.945, 1 Zn at 1.963, 1 Zn at 1.975", "bader_charge_e": -1.29}, {"element": "Zn", "height_ang": -1.95, "neighbours_ang": "2 O at 1.946, 1 O at 1.965, 1 O at 1.975", "bader_charge_e": 1.3}, {"element": "Zn", "height_ang": -0.99, "neighbours_ang": "2 O at 1.945, 1 O at 1.959, 1 O at 2.028", "bader_charge_e": 1.29}, {"element": "O", "height_ang": -0.97, "neighbours_ang": "2 Zn at 1.946, 1 Zn at 1.959, 1 Zn at 2.028", "bader_charge_e": -1.3}]}, "perfect_crystal_r2SCAN": {"space_group": "P6_3mc (186)", "unstrained_cell_to_which_the_indices_refer": {"a_ang": 3.236, "b_ang": 3.236, "c_ang": 5.212, "alpha": 90.0, "beta": 90.0, "gamma": 120.0}, "bulk_modulus_at_fixed_shape_and_sites_GPa": 150, "unstrained_gap_eV": 1.26, "stress_xx_yy_zz_GPa_tension_positive": [-3.5, -3.8, 0.0], "atoms": [{"element": "O", "neighbours_ang": "3 Zn at 1.961, 1 Zn at 1.970", "bader_charge_e": -1.29}, {"element": "Zn", "neighbours_ang": "3 O at 1.961, 1 O at 1.970", "bader_charge_e": 1.29}]}, "structure_r2SCAN": {"space_group": "Pnnm (58)", "cell_ang": [[3.171, 0.0, 0.0], [0.0, 5.107, 0.0], [0.0, 0.0, 63.211]], "atoms_ang": ["Zn 0.000 -0.014 0.876", "O 0.000 3.124 0.866", "Zn 1.586 2.540 1.863", "O 1.586 0.570 1.873", "Zn 1.586 -0.014 3.744", "O 1.586 3.124 3.733", "Zn 0.000 2.540 4.730", "O 0.000 0.570 4.741", "Zn 0.000 -0.013 6.612", "O 0.000 3.124 6.600", "Zn 1.586 2.540 7.596", "O 1.586 0.570 7.609", "Zn 1.586 -0.013 9.481", "O 1.586 3.124 9.466", "Zn 0.000 2.537 10.458", "O 0.000 0.570 10.477", "Zn 0.000 -0.003 12.356", "O 0.000 3.129 12.329", "Zn 1.586 2.579 13.313", "O 1.586 0.551 13.339", "O 1.586 2.628 15.271", "Zn 1.586 0.600 15.297", "O 0.000 0.050 16.280", "Zn 0.000 3.182 16.254", "O 0.000 2.609 18.133", "Zn 0.000 0.641 18.152", "O 1.586 0.054 19.143", "Zn 1.586 3.191 19.129", "O 1.586 2.609 21.001", "Zn 1.586 0.639 21.014", "O 0.000 0.055 22.010", "Zn 0.000 3.192 21.998", "O 0.000 2.609 23.869", "Zn 0.000 0.639 23.880", "O 1.586 0.055 24.877", "Zn 1.586 3.192 24.866", "O 1.586 2.609 26.736", "Zn 1.586 0.639 26.747", "O 0.000 0.055 27.744", "Zn 0.000 3.192 27.733", "O 0.000 2.609 29.604", "Zn 0.000 0.639 29.614", "O 1.586 0.055 30.611", "Zn 1.586 3.192 30.601", "O 1.586 2.609 32.471", "Zn 1.586 0.639 32.482", "O 0.000 0.055 33.479", "Zn 0.000 3.192 33.468", "O 0.000 2.609 35.338", "Zn 0.000 0.639 35.349", "O 1.586 0.055 36.346", "Zn 1.586 3.192 36.335", "O 1.586 2.609 38.205", "Zn 1.586 0.638 38.217", "O 0.000 0.055 39.214", "Zn 0.000 3.193 39.201", "O 0.000 2.608 41.072", "Zn 0.000 0.638 41.086", "O 1.586 0.055 42.082", "Zn 1.586 3.195 42.063", "O 1.586 2.603 43.935", "Zn 1.586 0.628 43.961", "O 0.000 0.074 44.944", "Zn 0.000 3.154 44.918", "Zn 0.000 0.025 46.902", "O 0.000 3.105 46.877", "Zn 1.586 2.550 47.859", "O 1.586 0.575 47.886", "Zn 1.586 -0.016 49.757", "O 1.586 3.123 49.739", "Zn 0.000 2.541 50.734", "O 0.000 0.570 50.749", "Zn 0.000 -0.014 52.619", "O 0.000 3.123 52.606", "Zn 1.586 2.540 53.603", "O 1.586 0.570 53.615", "Zn 1.586 -0.014 55.485", "O 1.586 3.124 55.474", "Zn 0.000 2.540 56.471", "O 0.000 0.570 56.482", "Zn 0.000 -0.014 58.352", "O 0.000 3.124 58.342", "Zn 1.586 2.540 59.339", "O 1.586 0.570 59.349", "Zn 1.586 -0.014 61.220", "O 1.586 3.124 61.209", "Zn 0.000 2.540 62.206", "O 0.000 0.570 62.217"]}, "run_times": ["r²SCAN relaxation of the perfect crystal, in the DFT code (4 atoms): 13 s on 8 vCPUs (AMD EPYC).", "a search of a boundary's structures on the learned potential PET-MAD (88 atoms): 73 s on 16 vCPUs (AMD EPYC).", "r²SCAN relaxation of a fault, with single points of it and of the perfect crystal, in the DFT code (88 atoms): 1,160 s on 16 vCPUs (AMD EPYC).", "r²SCAN relaxation of a fault under its strain or carriers, with single points of it and of the perfect crystal, in the DFT code (88 atoms): 2,036 s on 16 vCPUs (AMD EPYC).", "HSE06 single points on r²SCAN's structures, in the DFT code (88 atoms): 1,129 s on 32 vCPUs (AMD EPYC).", "PBEsol search for the perfect crystal's volume, in the DFT code (4 atoms): 4 s on 8 vCPUs (AMD EPYC).", "PBEsol single points on r²SCAN's structures, in the DFT code, 2 runs (88 atoms): 201 to 313 s each on 16 vCPUs (AMD EPYC, Intel Xeon).", "LDA search for the perfect crystal's volume, in the DFT code (4 atoms): 6 s on 8 vCPUs (AMD EPYC).", "LDA single points on r²SCAN's structures, in the DFT code (88 atoms): 112 s on 32 vCPUs (Intel Xeon).", "LDA single points on r²SCAN's structures, in the DFT code (88 atoms): 291 s on 16 vCPUs (Intel Xeon).", "TASK single points on r²SCAN's structures, in the DFT code (88 atoms): 195 s on 32 vCPUs (Intel Xeon).", "TASK single points on r²SCAN's structures, in the DFT code (88 atoms): 674 s on 16 vCPUs (Intel Xeon)."]}